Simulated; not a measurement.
{"formula": "WO3", "space_group": "Cmcm", "property": "Seebeck coefficient against doping and temperature", "of": {"carriers": "holes"}, "method": {"name": "Boltzmann equation at a constant relaxation time, on r²SCAN's bands with spin–orbit coupling", "program": "The DFT code and BoltzTraP2 26.3.1", "known_error": "In our only tests with gaps over 1 eV in r²SCAN, on three oxides and TiCoSb, whose gaps reach 2.2 eV, it fell short of all 14 measured coefficients, typically by a third."}, "notes": ["BoltzTraP2 interpolated the bands from 488 k-points that symmetry leaves distinct, and misses further points near the edges by about 1 meV.", "Each mass is that of one parabolic band with as many holes and the same conductivity or Seebeck coefficient.", "The values without an axis are for grains of all orientations side by side.", "While one sign of carrier conducts, the coefficient depends on how the relaxation time changes with energy, and not on its length. The second set of values has scattering in proportion to the density of states, which in doped crystals missed measurements by more, nearly always falling short, and sometimes had the wrong sign.", "Doping only moves the Fermi level in the static crystal's bands, which is crude at 10²¹ per cm³. Phonon drag and polarons are left out, and whether the crystal can be so doped or so heated isn't calculated.", "The remaining notes are on the crystal's structure and ground state.", "The gap in r²SCAN is typically 20 to 30% too narrow, by our tests.", "With spin–orbit coupling a gap in r²SCAN is usually too narrow, so it needn't be nearer the real one than the gap without."], "caution": "Some of these results are doubtful; see the notes after them.", "values": {"net_doping_per_cm3": [1e+18, 1e+19, 1e+20, 1e+21], "seebeck_coefficient_microvolt_per_K": {"300 K": [726, 528, 330, 135], "600 K": [788, 590, 392, 195], "900 K": [827, 629, 431, 234]}, "seebeck_coefficient_with_scattering_by_density_of_states_microvolt_per_K": {"300 K": [711, 513, 317, 130], "600 K": [774, 576, 378, 180], "900 K": [806, 609, 410, 212]}, "seebeck_coefficient_by_axis_microvolt_per_K": {"a": {"300 K": [726, 528, 329, 134], "600 K": [789, 591, 393, 197], "900 K": [832, 634, 436, 240]}, "b": {"300 K": [727, 529, 331, 135], "600 K": [790, 592, 393, 197], "900 K": [832, 634, 436, 239]}, "c": {"300 K": [726, 528, 329, 135], "600 K": [786, 587, 389, 191], "900 K": [819, 621, 423, 224]}}, "conductivity_over_relaxation_time_1e18_per_ohm_m_s": {"300 K": [0.017, 0.17, 1.7, 17], "600 K": [0.016, 0.16, 1.6, 16], "900 K": [0.016, 0.16, 1.6, 16]}, "conductivity_over_relaxation_time_by_axis_1e18_per_ohm_m_s": {"a": {"300 K": [0.015, 0.15, 1.5, 15], "600 K": [0.015, 0.15, 1.5, 15], "900 K": [0.015, 0.15, 1.5, 14]}, "b": {"300 K": [0.016, 0.16, 1.6, 16], "600 K": [0.016, 0.16, 1.6, 16], "900 K": [0.015, 0.15, 1.5, 15]}, "c": {"300 K": [0.019, 0.19, 1.9, 19], "600 K": [0.019, 0.19, 1.9, 18], "900 K": [0.018, 0.18, 1.8, 17]}}, "undoped_seebeck_coefficient_microvolt_per_K": {"900 K": -592}, "undoped_seebeck_coefficient_with_scattering_by_density_of_states_microvolt_per_K": {"900 K": -953}, "undoped_seebeck_coefficient_by_axis_microvolt_per_K": {"a": {"900 K": -359}, "b": {"900 K": -332}, "c": {"900 K": -776}}, "undoped_conductivity_over_relaxation_time_1e18_per_ohm_m_s": {"900 K": 0.00033}, "undoped_conductivity_over_relaxation_time_by_axis_1e18_per_ohm_m_s": {"a": {"900 K": 0.00021}, "b": {"900 K": 0.00021}, "c": {"900 K": 0.00057}}, "undoped_carriers_of_each_sign_per_cm3": {"900 K": 4700000000000000.0}, "fermi_level_below_the_valence_band_top_eV": {"300 K": [-0.16, -0.1, -0.03, 0.05], "600 K": [-0.36, -0.24, -0.12, 0.02], "900 K": [-0.58, -0.4, -0.22, -0.02]}, "conductivity_mass_in_electron_masses": {"300 K": [1.7, 1.7, 1.7, 1.7], "600 K": [1.7, 1.7, 1.7, 1.7], "900 K": [1.8, 1.8, 1.8, 1.8]}, "seebeck_mass_in_electron_masses": {"300 K": [6.1, 6.1, 6.0, 5.2], "600 K": [4.9, 4.9, 4.9, 4.6], "900 K": [4.4, 4.4, 4.4, 4.3]}, "highest_power_factor_over_relaxation_time_1e10_W_per_m_K2_s": {"300 K": 31, "600 K": 61, "900 K": 86}, "doping_at_that_power_factor_per_cm3": {"300 K": 7e+20, "600 K": 1e+21, "900 K": 1e+21}, "seebeck_coefficient_at_that_power_factor_microvolt_per_K": {"300 K": 169, "600 K": 195, "900 K": 234}, "gap_of_these_bands_eV": 1.76}, "structure": {"cell": {"a": 5.469, "b": 5.505, "c": 7.431}, "sites": [["W", "4c", 0, 0.0637, 0.25], ["O", "4a", 0, 0, 0], ["O", "8g", 0.2526, 0.7699, 0.25]], "relaxed_in": "r²SCAN", "starting_structure": "a calculated one from the Materials Project"}, "ground_state": {"method": "r²SCAN", "program": "dft", "energy_above_hull_meV_per_atom": 0, "magnetic_order": "none"}, "notes_on_the_results": {"notes": ["The bands have a gap of 1.76 eV, against a gap of 1.90 eV without spin–orbit coupling.", "Within 0.3 eV of their top, the valence bands have maxima at the zone-boundary point k = (0, 1, 0) (one valley), at the zone-boundary point k = (0, 1, 0) (one valley, 0.02 eV lower) and at the zone-boundary point k = (0, 1, 0) (one valley, shared by 2 bands, 0.22 eV lower). Here k is in the reciprocal axes of the conventional cell. Valleys with a barrier of under 15 meV between them count as one.", "The undoped values hang on the gap, and the coefficient above all on the assumption that electrons and holes have the same relaxation time. At 900 K they hold only for a perfect crystal, since a real one's defects can outnumber so few carriers. At 900 K the coefficient can be tens of μV/K off, since the sums count no state over 18 kT from the Fermi level. At 300 and 600 K the gap is too wide for the sums to give them.", "The highest power factor is sought among the dopings of 10¹⁷ to 10²¹ per cm³ that give the coefficient the carriers' own sign, and leave the Fermi level within 0.5 eV of the gap. At 600 and 900 K it is still rising at one of those limits."]}, "run_times": {"this_property": ["r²SCAN+SOC single point with band energies, 3 runs (8 atoms, 72 k-points): from 8 s (bands at 80 k-points) to 20 s (bands at 291 k-points) on 16 vCPUs (AMD EPYC), summing to 42 s.", "BoltzTraP2, band interpolation and Boltzmann transport (8 atoms, 9 bands, 488 irreducible k-points): 10 s on 4 vCPUs (AMD EPYC).", "BoltzTraP2, band interpolation and search for valleys (8 atoms, 9 bands, 488 irreducible k-points): 6 s on 4 vCPUs (AMD EPYC).", "Together these used 12 vCPU-minutes."]}}